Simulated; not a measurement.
{"formula": "LaIrSb", "space_group": "Pnma", "property": "orbital make-up of the electronic states", "method": {"name": "r²SCAN, with Löwdin's projections of the states", "program": "our DFT code", "known_error": "In our tests on 61 crystals, our DFT code and VASP agreed within 0.05 eV on a centre and 1 point on a share nine times in ten, but another choice of orbitals often changes a share by 10 to 60% of itself, and typically moves a centre by 0.1 eV, or by 0.3 for an early metal's d and 0.7 for a metal's p."}, "notes": ["Our DFT code projects the states on free atoms' orbitals, made orthogonal by Löwdin's method, and our own script averages over energy, so counts and shares are approximate.", "A shell's centre is the mean energy of the middle 80% of its filled states, over all its element's atoms, and its marks are the means around their 10% and 90% points. Its count includes its share of the bonds, so a formally empty shell has one too.", "Energies are from the Fermi level, and states are counted down to −12 eV, or −17 for La 5d, Sb 5s and Sb 5p. A shell may have gaps between its marks, so its centre is a mean and needn't be a level. Weight in a distant band can pull a mark far out, and the centre too.", "Densities of states are of both spins, and are converged to about 5%, except beside narrow peaks and in dips. Those at the Fermi level are averaged over about 0.1 eV, so beside a steep edge they take in its tail.", "The rest of the states lies in shells that aren't named, such as most elements' outer s, or in no orbital, as between the atoms. Most metals' empty p shells aren't projected on, so their neighbours' counts and shares take in part of that weight.", "The d shell of La is wide enough to take in part of the neighbours' states, so its weight in the filled states and at the Fermi level can be too high.", "The f shell of La is empty in the free atom, so its count is mixed in from other states, and its weight in the filled states and at the Fermi level depends much on the projection.", "These states are calculated without spin–orbit coupling, which would split Ir 5d and Sb 5p."], "caution": "The crystal's structure or ground state is in some doubt; see the notes after the results.", "values": {"filled_shells": {"La 5d": {"electrons_per_atom": 2.2, "centre_eV": -2.6, "lower_mark_eV": null, "upper_mark_eV": -0.4}, "La 4f": {"electrons_per_atom": 0.2, "centre_eV": -1.79, "lower_mark_eV": -4.5, "upper_mark_eV": -0.2}, "Ir 5d": {"electrons_per_atom": 8.1, "centre_eV": -2.39, "lower_mark_eV": -4.2, "upper_mark_eV": -0.9}, "Sb 5s": {"electrons_per_atom": 1.5, "centre_eV": -10.04, "lower_mark_eV": -10.7, "upper_mark_eV": -6.4}, "Sb 5p": {"electrons_per_atom": 3.4, "centre_eV": -3.58, "lower_mark_eV": -5.4, "upper_mark_eV": -0.7}}, "states_at_the_fermi_level_per_eV_per_atom": 0.57, "mean_states_per_eV_per_atom_in_ranges_from_the_fermi_level": {"−1.5 to 0 eV": 0.75, "−0.3 to 0 eV": 0.71, "0 to 0.3 eV": 0.56, "0 to 1.5 eV": 0.47}, "shares_at_the_fermi_level_percent": {"Ir 5d": 34, "La 5d": 27, "Sb 5p": 22, "La 4f": 5, "Sb 5s": 2, "the rest": 9}, "states_at_the_fermi_level_per_eV_per_atom_of_its_element": {"La 5d": 0.47, "La 4f": 0.089, "Ir 5d": 0.58, "Sb 5s": 0.032, "Sb 5p": 0.38}}, "structure": {"cell": {"a": 7.572, "b": 4.639, "c": 7.98}, "sites": [["La", "4c", 0.0185, 0.25, 0.1911], ["Ir", "4c", 0.2995, 0.25, 0.9078], ["Sb", "4c", 0.1737, 0.25, 0.5857]], "relaxed_in": "r²SCAN", "starting_structure": "a calculated one from the Materials Project"}, "ground_state": {"method": "r²SCAN", "program": "our DFT code", "energy_above_hull_meV_per_atom": 42, "magnetic_order": "none"}, "notes_on_the_results": {"notes": ["Part of La 5d lies far down, among the s bands, which pull its lower mark down to −7.5 eV, so that isn't given as a value.", "Within 1.5 eV of the Fermi level the density of states, per eV and atom and averaged over about 0.1 eV, is highest (0.94) at the upper end of that range. Within 1.5 eV of the Fermi level it is lowest (0.19) at +0.80 eV.", "The remaining notes are on the crystal's structure and ground state.", "Learned potentials relaxed some other structures of this formula and put them higher, and DFT didn't calculate them, so one may still be lower."]}, "run_times": {"this_property": ["Our DFT code, r²SCAN single point with density of states (12 atoms, 200 k-points, 1,134-point k-mesh for the density of states): 42 s on 16 vCPUs (AMD EPYC)."]}}